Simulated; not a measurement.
{"formula": "GeS2", "space_group": "Fdd2", "property": "an error bar on a formation energy", "method": {"name": "BEEF-vdW's ensemble, starting from the crystal as relaxed in r²SCAN+rVV10", "program": "VASP 6.6.1", "settings": {"compare": "elements"}, "run_in": "BEEF-vdW", "as_run": ["Energies in BEEF-vdW, by VASP. Each spread is one standard deviation over its ensemble of functionals, with the structures and densities held.", "The crystal was relaxed again in BEEF-vdW, and its volume grew by 10.4%."], "by_quantity": ["formation energy: BEEF-vdW, with its ensemble's spread"], "in_general": "The crystal, its elements and competing phases are relaxed in BEEF-vdW, which has an ensemble of variants (Wellendorff et al., 2012). All variants are GGAs with the same dispersion, so their spread misses shared errors. Of our 124 nonmagnetic compounds, 65% had a measured enthalpy within one spread. BEEF-vdW's formation enthalpies averaged 0.18 eV per atom too shallow for insulators, 0.12 for carbides, nitrides and borides, and about right for intermetallics. VASP gives the energies, their parts, forces and stresses, and ASE makes the ensemble's members from the parts. Our own scripts step the structures to their minima, take differences between phases, and work out the members' spread and shares."}, "notes": ["Energies in BEEF-vdW, by VASP. Each spread is one standard deviation over its ensemble of functionals, with the structures and densities held.", "It wasn't set against any competing phase."], "caution": "Some of these results are doubtful; see the notes after them.", "values": {"formation_energy_in_BEEF-vdW_in_eV_per_atom": "-0.34 (relaxed again to a c axis 7% longer than its ground state's)", "spread_of_the_formation_energy_over_BEEF-vdW's_ensemble_in_eV_per_atom": "0.023 (relaxed again to a c axis 7% longer than its ground state's)"}, "structure": {"cell": {"a": 11.761, "b": 22.524, "c": 6.886}, "sites": [["Ge", "8a", 0, 0, 0], ["Ge", "16b", 0.1242, 0.1124, 0.2664], ["S", "16b", 0.0498, 0.4258, 0.3033], ["S", "16b", 0.0596, 0.3716, 0.8174], ["S", "16b", 0.0908, 0.2712, 0.4115]], "relaxed_in": "r²SCAN+rVV10", "starting_structure": "a calculated one from the Materials Project"}, "notes_on_the_results": {"notes": ["The crystal was relaxed again in BEEF-vdW, and its volume grew by 10.4%.", "Formation energy: −0.340 eV per atom, with a spread of 0.023, from Ge (space group Fd-3m) and orthorhombic S₈ (space group Fddd).", "In BEEF-vdW the crystal relaxed again to a c axis 7% longer than its ground state's. So a difference from a value for the ground state's structure may be partly the structure's."], "on_the_method": {"uncertainty_of_the_calculation": {"formation energy": "0.02 eV per atom"}}}, "run_times": {"this_calculation": ["VASP, BEEF-vdW single point, 2 runs (18 atoms): 34 s (15 k-points, light settings) and 92 s (48 k-points) on 32 vCPUs.", "The learned potential PET-OMat, finite-difference Hessian to precondition DFT's relaxation, 2 runs (18 atoms): 10 to 11 s each on 4 vCPUs (AMD EPYC).", "VASP, BEEF-vdW relaxation, 2 runs (18 atoms, 15 k-points): 2.0 min (3 steps) and 3.5 min (5 steps) on 32 vCPUs.", "VASP, BEEF-vdW single point with its error ensemble, 2 runs: 1.8 min (18 atoms, 48 k-points) and 2.8 min (32 atoms, 32 k-points) on 32 vCPUs (AMD EPYC).", "VASP, BEEF-vdW single point with its error ensemble (2 atoms, 13×13×13 k-mesh): 20 s on 16 vCPUs (AMD EPYC).", "Together these used 6.6 vCPU-hours."]}}